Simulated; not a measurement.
{"formula": "Bi2InS4", "space_group": "Pbam", "property": "lattice thermal conductivity", "of": {"temperature_K": 300}, "method": {"name": "harmonic phonons by finite displacements in r²SCAN+rVV10", "program": "Our DFT code for the forces and phonopy 4.13 for the interpolation, with our own scripts for the force constants and sums", "known_error": "In our tests of r²SCAN, 11 of 136 crystals with a measured structure had an imaginary mode, and in 7 crystals whose lowest mode was at 20i to 73i cm⁻¹, VASP's lay within 9 cm⁻¹ of it."}, "notes": ["The electrons are smeared by 0.15 eV, which weakens any anomaly that comes from the Fermi surface.", "In a metal an imaginary mode can depend on the functional: in our test on a compound without moments, one of about 70i cm⁻¹ in r²SCAN was a real 75 in PBEsol.", "The k-points can move a metal's low modes far: in our tests a denser mesh raised one by half in one metal, and made a large imaginary one real in another.", "The vibrations are calculated without spin–orbit coupling, which can shift them with such heavy atoms."], "caution": "Some of these results are doubtful; see the notes after them.", "values": {"conductivity_W_per_m_K": null}, "structure": {"cell": {"a": 7.25, "b": 12.312, "c": 3.777}, "sites": [["Bi", "4g", 0.1039, 0.3434, 0], ["In", "2b", 0, 0, 0.5], ["S", "4g", 0.243, 0.0435, 0], ["S", "4h", 0.1236, 0.7971, 0.5]], "relaxed_in": "r²SCAN+rVV10", "starting_structure": "a calculated one from the Alexandria database"}, "ground_state": {"method": "r²SCAN+rVV10", "program": "our DFT code", "energy_above_hull_meV_per_atom": 115, "magnetic_order": "none"}, "notes_on_the_results": {"notes": ["No conductivity was calculated, since the Boltzmann equation needs every phonon to be real.", "The imaginary modes weren't calculated again with more k-points, although too few can make one where the bands are steep.", "There are imaginary modes at 8 of the 8 wavevectors that were calculated. The lowest calculated mode is 90i cm⁻¹ at Γ. It has 45% of its kinetic energy on S, 31% on Bi and 24% on In, and moves the atoms mostly along b. S moves furthest. So the crystal, as calculated, would distort at 0 K, unless zero-point motion prevents it. Heat can make such a structure stable, which harmonic phonons can't show."]}, "run_times": {"this_property": ["Our DFT code, r²SCAN+rVV10 single point (14 atoms, 128 k-points): 34 s on 4 vCPUs (AMD EPYC).", "Our DFT code, r²SCAN+rVV10 single point, 62 runs: from 16 s (14 atoms, 128 k-points) to 57 s (28 atoms, 64 k-points) on 16 vCPUs (AMD EPYC), summing to 38 min.", "phonopy, phonon spectrum and thermal properties from given force constants (14 atoms): 2 s on 4 vCPUs (AMD EPYC).", "phonopy, phonon density of states from given force constants (14 atoms): 2 s on 4 vCPUs (AMD EPYC).", "Together these used 10 vCPU-hours."]}}